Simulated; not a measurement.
{"formula": "Rh3PtGa2", "space_group": "P2/m", "property": "electric field gradients and quadrupole couplings", "method": {"name": "r²SCAN", "program": "dft", "known_error": "These runs use's own PAW data, which differ from the ground state's."}, "notes": ["The gradients are for atoms at rest. Vzz is the tensor's principal value of largest size. A coupling is the size of eQVzz/h, for the isotope's tabulated quadrupole moment Q (Stone, IAEA, INDC(NDS)-0833, 2021). A site's number counts its element's sites in the structure's order.", "Spin–orbit coupling is left out, which can move the gradients at and beside Pt. In our tests it moved some heavy elements' by next to nothing, and Bi's in Bi₂Se₃ by over half.", "We haven't compared a gradient at Pt with measurement, so the known error doesn't cover it."], "caution": "Some of these results are doubtful; see the notes after them.", "values": {"sites": {"Rh1": {"Vzz_1e21_V_per_m2": -2.18, "asymmetry": 0.98}, "Rh2": {"Vzz_1e21_V_per_m2": 1.7, "asymmetry": 0.25}, "Pt": {"Vzz_1e21_V_per_m2": -4.44, "asymmetry": 0.36, "Vzz_axis": "at 81° to its shortest bond (to Ga)"}, "Ga": {"Vzz_1e21_V_per_m2": -3.51, "asymmetry": 0.38, "isotope": "69Ga", "quadrupole_coupling_size_MHz": 14.5, "highest_NQR_line_MHz": 7.43}}}, "structure": {"cell": {"a": 4.539, "b": 2.849, "c": 6.55, "beta": 98.6}, "sites": [["Rh", "1a", 0, 0, 0], ["Rh", "2m", 0.2742, 0, 0.6463], ["Pt", "1e", 0.5, 0.5, 0], ["Ga", "2n", 0.2127, 0.5, 0.321]], "relaxed_in": "r²SCAN", "starting_structure": "a calculated one from the Alexandria database"}, "ground_state": {"method": "r²SCAN", "program": "dft", "energy_above_hull_meV_per_atom": 15, "magnetic_order": "none"}, "notes_on_the_results": {"notes": ["By Löwdin's projections in the DFT code, Pt's d orbitals hold 8.88 electrons, and dxy + dx²−y² − (dxz + dyz)/2 − dz² is −0.04, with z along the axis of Vzz. These counts move charge from anions to cations, so they compare only between sites with like neighbours, and to about 0.03 electron. A positive imbalance makes Vzz more positive, but uneven p orbitals, which aren't counted, often outweigh it.", "The gradient at Pt is what is left of large parts that cancel.", "At Rh1, Rh2 and Ga, a coarser mesh of k-points may change the gradient by up to a quarter, or by 0.04 × 10²¹ V/m² where it is small.", "Where the asymmetry is near 1, Vzz's sign and axis say little.", "The remaining notes are on the crystal's structure and ground state.", "The crystal lies 15 meV per atom above another structure of this formula, one from Alexandria in space group Pmc2_1."]}, "run_times": {"this_property": ["r²SCAN single point with electric field gradients (6 atoms, 4,608 k-points): 44 s on 16 vCPUs (Intel Xeon).", "r²SCAN single point with electric field gradients on a coarser k-mesh as a check (6 atoms, 2,184 k-points): 70 s on 4 vCPUs (Intel Xeon).", "r²SCAN single point (6 atoms, 1,056 k-points): 68 s on 4 vCPUs (Intel Xeon).", "Together these used 21 vCPU-minutes."]}}